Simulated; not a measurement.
{"material": "amorphous Sr₀.₇Nb₀.₃O₁.₄₅ on GaN", "family": "amorphous insulators on GaN and silicon carbide", "design": {"channel": "GaN", "host": "Sr", "guest": "Nb", "share": 0.3, "nitrogen": 0}, "what": "one periodic stack of amorphous Sr₀.₇Nb₀.₃O₁.₄₅ and GaN(0001), with two interfaces", "formula": "Ga120Nb12Sr28H18N120O67", "method": "Quenched from the melt with the learned potential PET-MAD, and partly relaxed in r²SCAN with the channel's inner planes held. The barriers use this stack's line-up, HSE06 edges for the channel, and dielectric-dependent PBE0 edges for the vibrating glass. The channel is two mirrored halves, whose backs are capped with hydrogen and face each other across a gap.", "check_against_measurements": {"summary": "Barriers for holes were compared with 18 photoemission values from three groups, mostly of simple oxides on GaN. A change of insulator within one group's values was 0.63 eV off, against 1.03 eV for predicting no change, but among the metal oxides alone it was hardly better than predicting no change. Barriers for electrons failed the same check (1.6 eV off, no better than no change), and oxynitrides, the interface's own dipole and the other properties are unchecked.", "properties": {"barrier for holes": {"bar": "missed, with an error in a change of 0.63 eV, where 0.5 was allowed and predicting no change gives 1.03", "least_change_taken_as_resolved": "0.65 eV"}}, "failed": {"barrier for electrons": "an error in a change of 1.63 eV, against a bar of 0.50 and 1.60 for predicting no change"}}, "known_limit": "Against 12 measured cases on GaN and SiC, ten of this method's conduction edges were within about 0.8 eV, as often high as low. MgO's was about 3 eV too low, and that of an oxide of Al and Ti 1.5 eV too high. So a change in the barrier for electrons between insulators was no better than predicting none.", "caveats": ["By our own rule, a cell is partly crystallised if its cations' strongest Bragg peak is over half a perfect crystal's. Glassy ones have 0.15 to 0.4 of it, and some lie between.", "The hybrid's gaps of these glasses can miss those of real films by about 2 eV either way. Silica's is 9.9 eV against a measured 8.9 (Afanas'ev and Stesmans, 2000), and MgO's barriers on GaN are 2.3 eV for holes and 0.1 for electrons, against a measured 1.2 and 2.8 (Supardan and colleagues, 2019)."], "quench_ps": 13.8, "partly_crystallised": false, "strongest_bragg_peak_of_the_cations": 0.274, "barriers_ev": {"electrons": 1.863, "holes": 0.452}, "r2scan_gap_at_one_k_point_ev": 1.856, "largest_force_left_ev_angstrom": 0.083, "structure_from_learned_potential": {"lattice_angstrom": [[9.567, 5.524, 0.0], [-9.567, 5.524, 0.0], [0.0, 0.0, 48.1]], "sites_fractional": [["Ga", 0.996, 0.515, 0.5855], ["Ga", 0.1771, 0.841, 0.5854], ["Ga", 0.9972, 0.0007, 0.5877], ["Ga", 0.1696, 0.3424, 0.5871], ["Ga", 0.3397, 0.6669, 0.5843], ["Ga", 0.3324, 0.1671, 0.5722], ["Ga", 0.4978, 0.4995, 0.5843], ["Ga", 0.664, 0.8337, 0.572], ["Ga", 0.5105, 0.0031, 0.5841], ["Ga", 0.6624, 0.3276, 0.5836], ["Ga", 0.8319, 0.6733, 0.5857], ["Ga", 0.8357, 0.1751, 0.5858], ["N", 0.1729, 0.6721, 0.5714], ["N", 0.3433, 0.0042, 0.569], ["N", 0.163, 0.169, 0.5717], ["N", 0.3332, 0.4992, 0.5699], ["N", 0.4967, 0.834, 0.5679], ["N", 0.5006, 0.3359, 0.5688], ["N", 0.6628, 0.6646, 0.5689], ["N", 0.8343, 0.0044, 0.5708], ["N", 0.6712, 0.1687, 0.5691], ["N", 0.8245, 0.5023, 0.5706], ["N", 0.0048, 0.8381, 0.5719], ["N", 0.0027, 0.343, 0.5723], ["Ga", 0.1671, 0.6667, 0.5304], ["Ga", 0.3343, 0.9969, 0.5283], ["Ga", 0.1624, 0.1674, 0.5293], ["Ga", 0.333, 0.4996, 0.5299], ["Ga", 0.4962, 0.8329, 0.5277], ["Ga", 0.5037, 0.3367, 0.5281], ["Ga", 0.6666, 0.6631, 0.5283], ["Ga", 0.837, 0.0045, 0.529], ["Ga", 0.6676, 0.1669, 0.5294], ["Ga", 0.8327, 0.5003, 0.5301], ["Ga", 0.0007, 0.8338, 0.5309], ["Ga", 0.0007, 0.3358, 0.531], ["N", 0.0, 0.5, 0.516], ["N", 0.1667, 0.8333, 0.516], ["N", 0.0, 0.0, 0.516], ["N", 0.1667, 0.3333, 0.516], ["N", 0.3333, 0.6667, 0.516], ["N", 0.3333, 0.1667, 0.516], ["N", 0.5, 0.5, 0.516], ["N", 0.6667, 0.8333, 0.516], ["N", 0.5, 0.0, 0.516], ["N", 0.6667, 0.3333, 0.516], ["N", 0.8333, 0.6667, 0.516], ["N", 0.8333, 0.1667, 0.516], ["Ga", 0.0, 0.5, 0.4753], ["Ga", 0.1667, 0.8333, 0.4753], ["Ga", 0.0, 0.0, 0.4753], ["Ga", 0.1667, 0.3333, 0.4753], ["Ga", 0.3333, 0.6667, 0.4753], ["Ga", 0.3333, 0.1667, 0.4753], ["Ga", 0.5, 0.5, 0.4753], ["Ga", 0.6667, 0.8333, 0.4753], ["Ga", 0.5, 0.0, 0.4753], ["Ga", 0.6667, 0.3333, 0.4753], ["Ga", 0.8333, 0.6667, 0.4753], ["Ga", 0.8333, 0.1667, 0.4753], ["N", 0.1667, 0.6667, 0.462], ["N", 0.3333, 1.0, 0.462], ["N", 0.1667, 0.1667, 0.462], ["N", 0.3333, 0.5, 0.462], ["N", 0.5, 0.8333, 0.462], ["N", 0.5, 0.3333, 0.462], ["N", 0.6667, 0.6667, 0.462], ["N", 0.8333, 1.0, 0.462], ["N", 0.6667, 0.1667, 0.462], ["N", 0.8333, 0.5, 0.462], ["N", 0.0, 0.8333, 0.462], ["N", 1.0, 0.3333, 0.462], ["Ga", 0.1667, 0.6667, 0.4213], ["Ga", 0.3333, 1.0, 0.4213], ["Ga", 0.1667, 0.1667, 0.4213], ["Ga", 0.3333, 0.5, 0.4213], ["Ga", 0.5, 0.8333, 0.4213], ["Ga", 0.5, 0.3333, 0.4213], ["Ga", 0.6667, 0.6667, 0.4213], ["Ga", 0.8333, 1.0, 0.4213], ["Ga", 0.6667, 0.1667, 0.4213], ["Ga", 0.8333, 0.5, 0.4213], ["Ga", 0.0, 0.8333, 0.4213], ["Ga", 1.0, 0.3333, 0.4213], ["N", 0.0, 0.5, 0.408], ["N", 0.1667, 0.8333, 0.408], ["N", 0.0, 0.0, 0.408], ["N", 0.1667, 0.3333, 0.408], ["N", 0.3333, 0.6667, 0.408], ["N", 0.3333, 0.1667, 0.408], ["N", 0.5, 0.5, 0.408], ["N", 0.6667, 0.8333, 0.408], ["N", 0.5, 0.0, 0.408], ["N", 0.6667, 0.3333, 0.408], ["N", 0.8333, 0.6667, 0.408], ["N", 0.8333, 0.1667, 0.408], ["Ga", 0.0, 0.5, 0.3673], ["Ga", 0.1667, 0.8333, 0.3673], ["Ga", 0.0, 0.0, 0.3673], ["Ga", 0.1667, 0.3333, 0.3673], ["Ga", 0.3333, 0.6667, 0.3673], ["Ga", 0.3333, 0.1667, 0.3673], ["Ga", 0.5, 0.5, 0.3673], ["Ga", 0.6667, 0.8333, 0.3673], ["Ga", 0.5, 0.0, 0.3673], ["Ga", 0.6667, 0.3333, 0.3673], ["Ga", 0.8333, 0.6667, 0.3673], ["Ga", 0.8333, 0.1667, 0.3673], ["N", 0.1667, 0.6667, 0.354], ["N", 0.3333, 1.0, 0.354], ["N", 0.1667, 0.1667, 0.354], ["N", 0.3333, 0.5, 0.354], ["N", 0.5, 0.8333, 0.354], ["N", 0.5, 0.3333, 0.354], ["N", 0.6667, 0.6667, 0.354], ["N", 0.8333, 1.0, 0.354], ["N", 0.6667, 0.1667, 0.354], ["N", 0.8333, 0.5, 0.354], ["N", 0.0, 0.8333, 0.354], ["N", 1.0, 0.3333, 0.354], ["H", 0.3333, 1.0, 0.3328], ["H", 0.1667, 0.1667, 0.3328], ["H", 0.3333, 0.5, 0.3328], ["H", 0.5, 0.8333, 0.3328], ["H", 0.6667, 0.6667, 0.3328], ["H", 0.6667, 0.1667, 0.3328], ["H", 0.8333, 0.5, 0.3328], ["H", 0.0, 0.8333, 0.3328], ["H", 1.0, 0.3333, 0.3328], ["Ga", 0.0008, 0.5076, 0.995], ["Ga", 0.1653, 0.8375, 0.0008], ["Ga", 0.001, 0.0006, 0.0022], ["Ga", 0.1692, 0.3363, 0.0011], ["Ga", 0.3353, 0.6658, 0.997], ["Ga", 0.3348, 0.1662, 0.0004], ["Ga", 0.502, 0.4969, 0.001], ["Ga", 0.664, 0.8326, 0.0001], ["Ga", 0.4984, 0.9978, 0.9995], ["Ga", 0.6673, 0.3256, 0.9971], ["Ga", 0.8342, 0.6636, 0.003], ["Ga", 0.8325, 0.1673, 0.0074], ["N", 0.1675, 0.6685, 0.0117], ["N", 0.3343, 0.0013, 0.0137], ["N", 0.1673, 0.1684, 0.0138], ["N", 0.3356, 0.5009, 0.0135], ["N", 0.4998, 0.8323, 0.013], ["N", 0.5038, 0.3301, 0.0131], ["N", 0.6661, 0.6666, 0.0134], ["N", 0.8321, 0.9993, 0.014], ["N", 0.6646, 0.1628, 0.0144], ["N", 0.8323, 0.4946, 0.0125], ["N", 0.9982, 0.8331, 0.0151], ["N", 0.0007, 0.3376, 0.0117], ["Ga", 0.167, 0.6666, 0.0527], ["Ga", 0.3335, 0.0001, 0.054], ["Ga", 0.1676, 0.1673, 0.0543], ["Ga", 0.3344, 0.5015, 0.0538], ["Ga", 0.4992, 0.8328, 0.0534], ["Ga", 0.5011, 0.3327, 0.0536], ["Ga", 0.6662, 0.6665, 0.0542], ["Ga", 0.8328, 0.9982, 0.055], ["Ga", 0.6641, 0.1664, 0.0548], ["Ga", 0.8334, 0.4979, 0.0532], ["Ga", 0.0004, 0.8331, 0.055], ["Ga", 0.0021, 0.3367, 0.054], ["N", 0.0, 0.5, 0.0673], ["N", 0.1667, 0.8333, 0.0673], ["N", 0.0, 0.0, 0.0673], ["N", 0.1667, 0.3333, 0.0673], ["N", 0.3333, 0.6667, 0.0673], ["N", 0.3333, 0.1667, 0.0673], ["N", 0.5, 0.5, 0.0673], ["N", 0.6667, 0.8333, 0.0673], ["N", 0.5, 0.0, 0.0673], ["N", 0.6667, 0.3333, 0.0673], ["N", 0.8333, 0.6667, 0.0673], ["N", 0.8333, 0.1667, 0.0673], ["Ga", 0.0, 0.5, 0.108], ["Ga", 0.1667, 0.8333, 0.108], ["Ga", 0.0, 0.0, 0.108], ["Ga", 0.1667, 0.3333, 0.108], ["Ga", 0.3333, 0.6667, 0.108], ["Ga", 0.3333, 0.1667, 0.108], ["Ga", 0.5, 0.5, 0.108], ["Ga", 0.6667, 0.8333, 0.108], ["Ga", 0.5, 0.0, 0.108], ["Ga", 0.6667, 0.3333, 0.108], ["Ga", 0.8333, 0.6667, 0.108], ["Ga", 0.8333, 0.1667, 0.108], ["N", 0.1667, 0.6667, 0.1213], ["N", 0.3333, 1.0, 0.1213], ["N", 0.1667, 0.1667, 0.1213], ["N", 0.3333, 0.5, 0.1213], ["N", 0.5, 0.8333, 0.1213], ["N", 0.5, 0.3333, 0.1213], ["N", 0.6667, 0.6667, 0.1213], ["N", 0.8333, 1.0, 0.1213], ["N", 0.6667, 0.1667, 0.1213], ["N", 0.8333, 0.5, 0.1213], ["N", 0.0, 0.8333, 0.1213], ["N", 1.0, 0.3333, 0.1213], ["Ga", 0.1667, 0.6667, 0.162], ["Ga", 0.3333, 1.0, 0.162], ["Ga", 0.1667, 0.1667, 0.162], ["Ga", 0.3333, 0.5, 0.162], ["Ga", 0.5, 0.8333, 0.162], ["Ga", 0.5, 0.3333, 0.162], ["Ga", 0.6667, 0.6667, 0.162], ["Ga", 0.8333, 1.0, 0.162], ["Ga", 0.6667, 0.1667, 0.162], ["Ga", 0.8333, 0.5, 0.162], ["Ga", 0.0, 0.8333, 0.162], ["Ga", 1.0, 0.3333, 0.162], ["N", 0.0, 0.5, 0.1753], ["N", 0.1667, 0.8333, 0.1753], ["N", 0.0, 0.0, 0.1753], ["N", 0.1667, 0.3333, 0.1753], ["N", 0.3333, 0.6667, 0.1753], ["N", 0.3333, 0.1667, 0.1753], ["N", 0.5, 0.5, 0.1753], ["N", 0.6667, 0.8333, 0.1753], ["N", 0.5, 0.0, 0.1753], ["N", 0.6667, 0.3333, 0.1753], ["N", 0.8333, 0.6667, 0.1753], ["N", 0.8333, 0.1667, 0.1753], ["Ga", 0.0, 0.5, 0.216], ["Ga", 0.1667, 0.8333, 0.216], ["Ga", 0.0, 0.0, 0.216], ["Ga", 0.1667, 0.3333, 0.216], ["Ga", 0.3333, 0.6667, 0.216], ["Ga", 0.3333, 0.1667, 0.216], ["Ga", 0.5, 0.5, 0.216], ["Ga", 0.6667, 0.8333, 0.216], ["Ga", 0.5, 0.0, 0.216], ["Ga", 0.6667, 0.3333, 0.216], ["Ga", 0.8333, 0.6667, 0.216], ["Ga", 0.8333, 0.1667, 0.216], ["N", 0.1667, 0.6667, 0.2293], ["N", 0.3333, 1.0, 0.2293], ["N", 0.1667, 0.1667, 0.2293], ["N", 0.3333, 0.5, 0.2293], ["N", 0.5, 0.8333, 0.2293], ["N", 0.5, 0.3333, 0.2293], ["N", 0.6667, 0.6667, 0.2293], ["N", 0.8333, 1.0, 0.2293], ["N", 0.6667, 0.1667, 0.2293], ["N", 0.8333, 0.5, 0.2293], ["N", 0.0, 0.8333, 0.2293], ["N", 1.0, 0.3333, 0.2293], ["H", 0.3333, 1.0, 0.2505], ["H", 0.1667, 0.1667, 0.2505], ["H", 0.3333, 0.5, 0.2505], ["H", 0.5, 0.8333, 0.2505], ["H", 0.6667, 0.6667, 0.2505], ["H", 0.6667, 0.1667, 0.2505], ["H", 0.8333, 0.5, 0.2505], ["H", 0.0, 0.8333, 0.2505], ["H", 1.0, 0.3333, 0.2505], ["Sr", 0.0191, 0.3644, 0.9276], ["Nb", 0.1558, 0.0122, 0.9371], ["O", 0.9403, 0.8412, 0.833], ["Nb", 0.1213, 0.8575, 0.8284], ["O", 0.3349, 0.8527, 0.7116], ["O", 0.4964, 0.469, 0.9627], ["O", 0.1841, 0.3531, 0.9618], ["Nb", 0.6634, 0.1495, 0.6484], ["O", 0.0574, 0.7241, 0.8619], ["O", 0.9067, 0.0686, 0.8446], ["Sr", 0.3564, 0.8343, 0.6532], ["O", 0.6819, 0.0172, 0.6711], ["O", 0.7351, 0.29, 0.7657], ["O", 0.4991, 0.0057, 0.9621], ["O", 0.9881, 0.9905, 0.9641], ["O", 0.1889, 0.3648, 0.6251], ["O", 0.008, 0.6047, 0.7394], ["Sr", 0.46, 0.1805, 0.8183], ["O", 0.193, 0.5647, 0.8935], ["Sr", 0.5121, 0.4825, 0.7108], ["Nb", 0.3833, 0.5279, 0.6496], ["Nb", 0.9584, 0.0179, 0.8118], ["O", 0.8003, 0.7072, 0.6212], ["O", 0.3625, 0.3069, 0.8404], ["O", 0.6026, 0.3124, 0.7179], ["Sr", 0.2447, 0.8655, 0.7572], ["O", 0.724, 0.6947, 0.9162], ["Sr", 0.6541, 0.0453, 0.7837], ["Sr", 0.3459, 0.0841, 0.7053], ["O", 0.1598, 0.8795, 0.9637], ["Nb", 0.3308, 0.3508, 0.9425], ["Nb", 0.0632, 0.5592, 0.8665], ["O", 0.4858, 0.1025, 0.664], ["O", 0.2296, 0.8949, 0.6211], ["O", 0.6919, 0.8387, 0.9614], ["Sr", 0.7544, 0.4729, 0.928], ["Nb", 0.9246, 0.6981, 0.7226], ["O", 0.0435, 0.8856, 0.7321], ["O", 0.2609, 0.6557, 0.8405], ["O", 0.3721, 0.268, 0.7445], ["O", 0.4553, 0.0958, 0.7691], ["O", 0.0056, 0.522, 0.9574], ["Sr", 0.9721, 0.0777, 0.7399], ["Sr", 0.2018, 0.5349, 0.7224], ["O", 0.7977, 0.9084, 0.7921], ["O", 0.5578, 0.984, 0.6197], ["Sr", 0.0174, 0.4207, 0.6488], ["O", 0.9761, 0.564, 0.621], ["O", 0.9119, 0.453, 0.8909], ["Sr", 0.2317, 0.7529, 0.9334], ["Sr", 0.0865, 0.1891, 0.665], ["O", 0.1268, 0.7372, 0.8018], ["Sr", 0.3833, 0.5219, 0.8594], ["O", 0.1965, 0.1874, 0.9185], ["O", 0.4171, 0.8233, 0.7872], ["O", 0.3504, 0.6675, 0.96], ["Sr", 0.5109, 0.715, 0.9223], ["Sr", 0.3431, 0.1771, 0.8811], ["Sr", 0.462, 0.8908, 0.8596], ["O", 0.7348, 0.0197, 0.7384], ["Nb", 0.2982, 0.6501, 0.8019], ["O", 0.2545, 0.5649, 0.6698], ["Sr", 0.7087, 0.8665, 0.6369], ["O", 0.8352, 0.1926, 0.6238], ["O", 0.0352, 0.1737, 0.7882], ["O", 0.6784, 0.2902, 0.9606], ["O", 0.3983, 0.6734, 0.6205], ["Sr", 0.8114, 0.8406, 0.8729], ["Sr", 0.2933, 0.3302, 0.7888], ["O", 0.5474, 0.6607, 0.6688], ["O", 0.5578, 0.2333, 0.9081], ["O", 0.3123, 0.1741, 0.9618], ["O", 0.8984, 0.6657, 0.6845], ["Sr", 0.5487, 0.8414, 0.7123], ["O", 0.6174, 0.2775, 0.6204], ["O", 0.4115, 0.5728, 0.8074], ["O", 0.7818, 0.317, 0.6678], ["O", 0.6155, 0.1058, 0.8342], ["O", 0.8446, 0.6735, 0.9642], ["O", 0.978, 0.0102, 0.625], ["O", 0.5689, 0.4099, 0.7844], ["Sr", 0.9368, 0.4822, 0.7871], ["O", 0.7799, 0.1664, 0.9187], ["O", 0.144, 0.0114, 0.8044], ["O", 0.29, 0.9749, 0.8463], ["Nb", 0.833, 0.812, 0.9448], ["O", 0.1829, 0.0511, 0.6715], ["Sr", 0.73, 0.4992, 0.6471], ["Sr", 0.8081, 0.2171, 0.8626], ["Nb", 0.5967, 0.1135, 0.9293], ["O", 0.9757, 0.9085, 0.9161], ["O", 0.5023, 0.9433, 0.9092], ["Sr", 0.3646, 0.1904, 0.6373], ["O", 0.75, 0.6405, 0.7375], ["O", 0.4872, 0.467, 0.6217], ["O", 0.1696, 0.5214, 0.777], ["O", 0.029, 0.281, 0.7088], ["O", 0.3901, 0.4485, 0.9099], ["O", 0.9848, 0.4309, 0.8374], ["O", 0.4484, 0.6183, 0.7379], ["Nb", 0.5551, 0.2839, 0.7561], ["Sr", 0.6165, 0.6659, 0.7755], ["O", 0.2446, 0.9659, 0.9117], ["Sr", 0.0275, 0.8385, 0.647], ["Sr", 0.7896, 0.2393, 0.7158], ["O", 0.5677, 0.7517, 0.8716], ["O", 0.3559, 0.3679, 0.6705]]}, "structure_after_r2scan": {"lattice_angstrom": [[9.567, 5.524, 0.0], [-9.567, 5.524, 0.0], [0.0, 0.0, 48.1]], "sites_fractional": [["Ga", 0.9958, 0.5136, 0.5858], ["Ga", 0.1764, 0.8401, 0.5855], ["Ga", 0.9965, 0.9996, 0.5876], ["Ga", 0.169, 0.3425, 0.5869], ["Ga", 0.3398, 0.6664, 0.5844], ["Ga", 0.3322, 0.1665, 0.5726], ["Ga", 0.497, 0.4986, 0.5842], ["Ga", 0.6635, 0.8332, 0.5725], ["Ga", 0.5099, 0.0025, 0.5839], ["Ga", 0.6619, 0.3264, 0.5838], ["Ga", 0.8315, 0.6722, 0.5856], ["Ga", 0.835, 0.1743, 0.5858], ["N", 0.1726, 0.6713, 0.5715], ["N", 0.3427, 0.0036, 0.569], ["N", 0.1631, 0.1688, 0.5716], ["N", 0.3331, 0.499, 0.5698], ["N", 0.4965, 0.8335, 0.5679], ["N", 0.5005, 0.3353, 0.5688], ["N", 0.6625, 0.6645, 0.5689], ["N", 0.8338, 0.0041, 0.5707], ["N", 0.6708, 0.168, 0.5691], ["N", 0.8245, 0.5014, 0.5706], ["N", 0.0044, 0.8373, 0.5717], ["N", 0.0022, 0.3422, 0.5722], ["Ga", 0.1671, 0.6666, 0.5307], ["Ga", 0.3343, 0.997, 0.5285], ["Ga", 0.1624, 0.1675, 0.5295], ["Ga", 0.3328, 0.4996, 0.5299], ["Ga", 0.4962, 0.8328, 0.5279], ["Ga", 0.5036, 0.3366, 0.5284], ["Ga", 0.6666, 0.6632, 0.5285], ["Ga", 0.8367, 0.0044, 0.5293], ["Ga", 0.6677, 0.167, 0.5295], ["Ga", 0.8326, 0.5003, 0.5303], ["Ga", 0.0007, 0.8336, 0.531], ["Ga", 0.0006, 0.3359, 0.5312], ["N", 0.0, 0.5, 0.516], ["N", 0.1667, 0.8333, 0.516], ["N", 0.0, 0.0, 0.516], ["N", 0.1667, 0.3333, 0.516], ["N", 0.3333, 0.6667, 0.516], ["N", 0.3333, 0.1667, 0.516], ["N", 0.5, 0.5, 0.516], ["N", 0.6667, 0.8333, 0.516], ["N", 0.5, 0.0, 0.516], ["N", 0.6667, 0.3333, 0.516], ["N", 0.8333, 0.6667, 0.516], ["N", 0.8333, 0.1667, 0.516], ["Ga", 0.0, 0.5, 0.4753], ["Ga", 0.1667, 0.8333, 0.4753], ["Ga", 0.0, 0.0, 0.4753], ["Ga", 0.1667, 0.3333, 0.4753], ["Ga", 0.3333, 0.6667, 0.4753], ["Ga", 0.3333, 0.1667, 0.4753], ["Ga", 0.5, 0.5, 0.4753], ["Ga", 0.6667, 0.8333, 0.4753], ["Ga", 0.5, 0.0, 0.4753], ["Ga", 0.6667, 0.3333, 0.4753], ["Ga", 0.8333, 0.6667, 0.4753], ["Ga", 0.8333, 0.1667, 0.4753], ["N", 0.1667, 0.6667, 0.462], ["N", 0.3333, 1.0, 0.462], ["N", 0.1667, 0.1667, 0.462], ["N", 0.3333, 0.5, 0.462], ["N", 0.5, 0.8333, 0.462], ["N", 0.5, 0.3333, 0.462], ["N", 0.6667, 0.6667, 0.462], ["N", 0.8333, 1.0, 0.462], ["N", 0.6667, 0.1667, 0.462], ["N", 0.8333, 0.5, 0.462], ["N", 0.0, 0.8333, 0.462], ["N", 1.0, 0.3333, 0.462], ["Ga", 0.1667, 0.6667, 0.4213], ["Ga", 0.3333, 1.0, 0.4213], ["Ga", 0.1667, 0.1667, 0.4213], ["Ga", 0.3333, 0.5, 0.4213], ["Ga", 0.5, 0.8333, 0.4213], ["Ga", 0.5, 0.3333, 0.4213], ["Ga", 0.6667, 0.6667, 0.4213], ["Ga", 0.8333, 1.0, 0.4213], ["Ga", 0.6667, 0.1667, 0.4213], ["Ga", 0.8333, 0.5, 0.4213], ["Ga", 0.0, 0.8333, 0.4213], ["Ga", 1.0, 0.3333, 0.4213], ["N", 0.0, 0.5, 0.408], ["N", 0.1667, 0.8333, 0.408], ["N", 0.0, 0.0, 0.408], ["N", 0.1667, 0.3333, 0.408], ["N", 0.3333, 0.6667, 0.408], ["N", 0.3333, 0.1667, 0.408], ["N", 0.5, 0.5, 0.408], ["N", 0.6667, 0.8333, 0.408], ["N", 0.5, 0.0, 0.408], ["N", 0.6667, 0.3333, 0.408], ["N", 0.8333, 0.6667, 0.408], ["N", 0.8333, 0.1667, 0.408], ["Ga", 0.0, 0.5, 0.3673], ["Ga", 0.1667, 0.8333, 0.3673], ["Ga", 0.0, 0.0, 0.3673], ["Ga", 0.1667, 0.3333, 0.3673], ["Ga", 0.3333, 0.6667, 0.3673], ["Ga", 0.3333, 0.1667, 0.3673], ["Ga", 0.5, 0.5, 0.3673], ["Ga", 0.6667, 0.8333, 0.3673], ["Ga", 0.5, 0.0, 0.3673], ["Ga", 0.6667, 0.3333, 0.3673], ["Ga", 0.8333, 0.6667, 0.3673], ["Ga", 0.8333, 0.1667, 0.3673], ["N", 0.1667, 0.6667, 0.354], ["N", 0.3333, 1.0, 0.354], ["N", 0.1667, 0.1667, 0.354], ["N", 0.3333, 0.5, 0.354], ["N", 0.5, 0.8333, 0.354], ["N", 0.5, 0.3333, 0.354], ["N", 0.6667, 0.6667, 0.354], ["N", 0.8333, 1.0, 0.354], ["N", 0.6667, 0.1667, 0.354], ["N", 0.8333, 0.5, 0.354], ["N", 0.0, 0.8333, 0.354], ["N", 1.0, 0.3333, 0.354], ["H", 0.3333, 1.0, 0.3328], ["H", 0.1667, 0.1667, 0.3328], ["H", 0.3333, 0.5, 0.3328], ["H", 0.5, 0.8333, 0.3328], ["H", 0.6667, 0.6667, 0.3328], ["H", 0.6667, 0.1667, 0.3328], ["H", 0.8333, 0.5, 0.3328], ["H", 0.0, 0.8333, 0.3328], ["H", 1.0, 0.3333, 0.3328], ["Ga", 0.0002, 0.5063, 0.995], ["Ga", 0.1655, 0.8363, 0.0008], ["Ga", 0.0003, 0.9985, 0.0017], ["Ga", 0.169, 0.3352, 0.0006], ["Ga", 0.3349, 0.6654, 0.9969], ["Ga", 0.3343, 0.1647, 0.0001], ["Ga", 0.5007, 0.4951, 0.0006], ["Ga", 0.6635, 0.8313, 0.9998], ["Ga", 0.4982, 0.9968, 0.9995], ["Ga", 0.6672, 0.3241, 0.9969], ["Ga", 0.8337, 0.6625, 0.0027], ["Ga", 0.8315, 0.1663, 0.0067], ["N", 0.1671, 0.6676, 0.0118], ["N", 0.3343, 0.0005, 0.0137], ["N", 0.1669, 0.1671, 0.0135], ["N", 0.3352, 0.4998, 0.0133], ["N", 0.4997, 0.8313, 0.013], ["N", 0.5033, 0.3289, 0.0129], ["N", 0.6655, 0.6653, 0.0133], ["N", 0.8319, 0.9985, 0.0137], ["N", 0.6642, 0.1617, 0.0145], ["N", 0.8317, 0.4937, 0.0125], ["N", 0.9979, 0.8318, 0.015], ["N", 0.0006, 0.3363, 0.0117], ["Ga", 0.1669, 0.6665, 0.0526], ["Ga", 0.3336, 0.0002, 0.0539], ["Ga", 0.1675, 0.1672, 0.054], ["Ga", 0.3343, 0.5013, 0.0536], ["Ga", 0.4992, 0.8327, 0.0533], ["Ga", 0.5009, 0.3326, 0.0534], ["Ga", 0.6661, 0.6663, 0.054], ["Ga", 0.8327, 0.9982, 0.0547], ["Ga", 0.6641, 0.1662, 0.0546], ["Ga", 0.8332, 0.4979, 0.0531], ["Ga", 0.0003, 0.8329, 0.0547], ["Ga", 0.002, 0.3364, 0.0538], ["N", 0.0, 0.5, 0.0673], ["N", 0.1667, 0.8333, 0.0673], ["N", 0.0, 0.0, 0.0673], ["N", 0.1667, 0.3333, 0.0673], ["N", 0.3333, 0.6667, 0.0673], ["N", 0.3333, 0.1667, 0.0673], ["N", 0.5, 0.5, 0.0673], ["N", 0.6667, 0.8333, 0.0673], ["N", 0.5, 0.0, 0.0673], ["N", 0.6667, 0.3333, 0.0673], ["N", 0.8333, 0.6667, 0.0673], ["N", 0.8333, 0.1667, 0.0673], ["Ga", 0.0, 0.5, 0.108], ["Ga", 0.1667, 0.8333, 0.108], ["Ga", 0.0, 0.0, 0.108], ["Ga", 0.1667, 0.3333, 0.108], ["Ga", 0.3333, 0.6667, 0.108], ["Ga", 0.3333, 0.1667, 0.108], ["Ga", 0.5, 0.5, 0.108], ["Ga", 0.6667, 0.8333, 0.108], ["Ga", 0.5, 0.0, 0.108], ["Ga", 0.6667, 0.3333, 0.108], ["Ga", 0.8333, 0.6667, 0.108], ["Ga", 0.8333, 0.1667, 0.108], ["N", 0.1667, 0.6667, 0.1213], ["N", 0.3333, 1.0, 0.1213], ["N", 0.1667, 0.1667, 0.1213], ["N", 0.3333, 0.5, 0.1213], ["N", 0.5, 0.8333, 0.1213], ["N", 0.5, 0.3333, 0.1213], ["N", 0.6667, 0.6667, 0.1213], ["N", 0.8333, 1.0, 0.1213], ["N", 0.6667, 0.1667, 0.1213], ["N", 0.8333, 0.5, 0.1213], ["N", 0.0, 0.8333, 0.1213], ["N", 1.0, 0.3333, 0.1213], ["Ga", 0.1667, 0.6667, 0.162], ["Ga", 0.3333, 1.0, 0.162], ["Ga", 0.1667, 0.1667, 0.162], ["Ga", 0.3333, 0.5, 0.162], ["Ga", 0.5, 0.8333, 0.162], ["Ga", 0.5, 0.3333, 0.162], ["Ga", 0.6667, 0.6667, 0.162], ["Ga", 0.8333, 1.0, 0.162], ["Ga", 0.6667, 0.1667, 0.162], ["Ga", 0.8333, 0.5, 0.162], ["Ga", 0.0, 0.8333, 0.162], ["Ga", 1.0, 0.3333, 0.162], ["N", 0.0, 0.5, 0.1753], ["N", 0.1667, 0.8333, 0.1753], ["N", 0.0, 0.0, 0.1753], ["N", 0.1667, 0.3333, 0.1753], ["N", 0.3333, 0.6667, 0.1753], ["N", 0.3333, 0.1667, 0.1753], ["N", 0.5, 0.5, 0.1753], ["N", 0.6667, 0.8333, 0.1753], ["N", 0.5, 0.0, 0.1753], ["N", 0.6667, 0.3333, 0.1753], ["N", 0.8333, 0.6667, 0.1753], ["N", 0.8333, 0.1667, 0.1753], ["Ga", 0.0, 0.5, 0.216], ["Ga", 0.1667, 0.8333, 0.216], ["Ga", 0.0, 0.0, 0.216], ["Ga", 0.1667, 0.3333, 0.216], ["Ga", 0.3333, 0.6667, 0.216], ["Ga", 0.3333, 0.1667, 0.216], ["Ga", 0.5, 0.5, 0.216], ["Ga", 0.6667, 0.8333, 0.216], ["Ga", 0.5, 0.0, 0.216], ["Ga", 0.6667, 0.3333, 0.216], ["Ga", 0.8333, 0.6667, 0.216], ["Ga", 0.8333, 0.1667, 0.216], ["N", 0.1667, 0.6667, 0.2293], ["N", 0.3333, 1.0, 0.2293], ["N", 0.1667, 0.1667, 0.2293], ["N", 0.3333, 0.5, 0.2293], ["N", 0.5, 0.8333, 0.2293], ["N", 0.5, 0.3333, 0.2293], ["N", 0.6667, 0.6667, 0.2293], ["N", 0.8333, 1.0, 0.2293], ["N", 0.6667, 0.1667, 0.2293], ["N", 0.8333, 0.5, 0.2293], ["N", 0.0, 0.8333, 0.2293], ["N", 1.0, 0.3333, 0.2293], ["H", 0.3333, 1.0, 0.2505], ["H", 0.1667, 0.1667, 0.2505], ["H", 0.3333, 0.5, 0.2505], ["H", 0.5, 0.8333, 0.2505], ["H", 0.6667, 0.6667, 0.2505], ["H", 0.6667, 0.1667, 0.2505], ["H", 0.8333, 0.5, 0.2505], ["H", 0.0, 0.8333, 0.2505], ["H", 1.0, 0.3333, 0.2505], ["Sr", 0.0108, 0.3549, 0.9276], ["Nb", 0.1513, 0.0044, 0.9372], ["O", 0.9311, 0.823, 0.8314], ["Nb", 0.1143, 0.8424, 0.8276], ["O", 0.3325, 0.848, 0.7111], ["O", 0.4929, 0.4651, 0.9625], ["O", 0.1818, 0.3476, 0.9615], ["Nb", 0.6612, 0.1457, 0.6484], ["O", 0.0483, 0.7095, 0.861], ["O", 0.9033, 0.0532, 0.844], ["Sr", 0.3548, 0.8324, 0.6538], ["O", 0.6779, 0.0111, 0.6704], ["O", 0.7284, 0.2808, 0.7657], ["O", 0.4999, 0.0013, 0.9622], ["O", 0.9857, 0.9846, 0.9638], ["O", 0.1868, 0.3655, 0.6249], ["O", 0.9989, 0.5865, 0.7384], ["Sr", 0.4545, 0.1686, 0.8183], ["O", 0.1843, 0.5503, 0.8936], ["Sr", 0.5051, 0.4731, 0.7109], ["Nb", 0.3805, 0.5248, 0.6494], ["Nb", 0.951, 0.0005, 0.8108], ["O", 0.7992, 0.7033, 0.6211], ["O", 0.3536, 0.2923, 0.8403], ["O", 0.5964, 0.3041, 0.7181], ["Sr", 0.2411, 0.8578, 0.757], ["O", 0.718, 0.6859, 0.9163], ["Sr", 0.6492, 0.0355, 0.7833], ["Sr", 0.3453, 0.0785, 0.7053], ["O", 0.1597, 0.874, 0.9637], ["Nb", 0.3282, 0.343, 0.9423], ["Nb", 0.0564, 0.5459, 0.8663], ["O", 0.4834, 0.0986, 0.6638], ["O", 0.2285, 0.8948, 0.6211], ["O", 0.6892, 0.8358, 0.9612], ["Sr", 0.7481, 0.4653, 0.9275], ["Nb", 0.9165, 0.6833, 0.7228], ["O", 0.0334, 0.8696, 0.7325], ["O", 0.253, 0.643, 0.8406], ["O", 0.3678, 0.2624, 0.7444], ["O", 0.4493, 0.0871, 0.7689], ["O", 0.0044, 0.5188, 0.9575], ["Sr", 0.9681, 0.0692, 0.739], ["Sr", 0.1985, 0.5271, 0.7225], ["O", 0.7886, 0.8953, 0.7913], ["O", 0.5549, 0.9821, 0.6195], ["Sr", 0.0141, 0.4178, 0.6501], ["O", 0.9753, 0.5598, 0.6213], ["O", 0.9049, 0.443, 0.8909], ["Sr", 0.2155, 0.7355, 0.933], ["Sr", 0.0842, 0.1856, 0.6648], ["O", 0.1229, 0.7231, 0.801], ["Sr", 0.3757, 0.5087, 0.8595], ["O", 0.1964, 0.1796, 0.9182], ["O", 0.4116, 0.8121, 0.7871], ["O", 0.3463, 0.6662, 0.96], ["Sr", 0.5049, 0.7082, 0.922], ["Sr", 0.338, 0.1619, 0.8806], ["Sr", 0.4569, 0.8791, 0.8588], ["O", 0.7328, 0.0179, 0.7376], ["Nb", 0.2915, 0.6391, 0.8019], ["O", 0.2532, 0.5633, 0.6695], ["Sr", 0.704, 0.8594, 0.6369], ["O", 0.8331, 0.1913, 0.6236], ["O", 0.0292, 0.157, 0.7873], ["O", 0.6816, 0.2871, 0.9608], ["O", 0.3998, 0.6732, 0.6204], ["Sr", 0.8035, 0.8225, 0.872], ["Sr", 0.2861, 0.3194, 0.7893], ["O", 0.5452, 0.6558, 0.6685], ["O", 0.5491, 0.2266, 0.9092], ["O", 0.3119, 0.1682, 0.9615], ["O", 0.8941, 0.6578, 0.6845], ["Sr", 0.5467, 0.8366, 0.7123], ["O", 0.6156, 0.2754, 0.6202], ["O", 0.4058, 0.5627, 0.8075], ["O", 0.7775, 0.3126, 0.668], ["O", 0.6113, 0.0951, 0.8341], ["O", 0.8418, 0.6689, 0.9639], ["O", 0.9762, 0.0074, 0.6247], ["O", 0.5613, 0.3988, 0.7849], ["Sr", 0.9318, 0.4688, 0.7869], ["O", 0.7731, 0.1574, 0.9183], ["O", 0.1361, 0.9944, 0.8034], ["O", 0.2824, 0.9609, 0.8456], ["Nb", 0.8274, 0.8055, 0.9443], ["O", 0.1806, 0.047, 0.6718], ["Sr", 0.7257, 0.4955, 0.6474], ["Sr", 0.8054, 0.2014, 0.8623], ["Nb", 0.5907, 0.1049, 0.929], ["O", 0.9696, 0.9008, 0.9158], ["O", 0.4949, 0.9381, 0.9084], ["Sr", 0.3603, 0.1838, 0.6375], ["O", 0.7419, 0.624, 0.7376], ["O", 0.4854, 0.4654, 0.6214], ["O", 0.1647, 0.5079, 0.7771], ["O", 0.0268, 0.2765, 0.7075], ["O", 0.3874, 0.4417, 0.91], ["O", 0.9791, 0.4165, 0.8374], ["O", 0.4448, 0.6126, 0.7374], ["Nb", 0.5487, 0.2756, 0.7563], ["Sr", 0.6086, 0.6541, 0.7754], ["O", 0.2329, 0.9512, 0.9114], ["Sr", 0.0251, 0.8346, 0.6474], ["Sr", 0.7899, 0.2408, 0.7165], ["O", 0.5606, 0.7406, 0.8715], ["O", 0.352, 0.3638, 0.6699]]}, "definitions": "The barrier for holes is the channel's valence edge less the insulator's, and that for electrons is the insulator's conduction edge less the channel's. By our own rule, the glass's valence edge passes over one filled level for every 20 anions, which in oxides usually puts it 0.2 to 0.7 eV under the highest, and with nitrogen can put it further. Its conduction edge passes over up to as many empty levels that are spread over fewer than ten atoms.", "run_times": ["r²SCAN and HSE06 on the channel's crystal (4 atoms): 11 s on 16 vCPUs (Intel Xeon).", "melt, quench and vibrations of the glass with PET-MAD, 6 runs (98 atoms): 1,514 to 1,613 s each on 4 vCPUs (AMD EPYC).", "r²SCAN relaxation of the glass in the DFT code, 6 runs (98 atoms): 319 to 792 s each on 16 vCPUs (AMD EPYC, Intel Xeon).", "levels of the glass in the DFT code, once with HSE06 and twice with dielectric-dependent PBE0, 6 runs (98 atoms): 214 to 408 s each on 16 vCPUs (AMD EPYC, Intel Xeon).", "melt and quench of the insulator on the channel with PET-MAD, 10 runs (275 atoms): 830 to 1,552 s each on 16 vCPUs (AMD EPYC, Intel Xeon).", "r²SCAN relaxation of the stack in the DFT code, 10 runs (365 atoms): 424 to 785 s each on 16 vCPUs (AMD EPYC, Intel Xeon)."]}